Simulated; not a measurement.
{"formula": "ZnP4O11", "space_group": "P2_1/c", "property": "spin–orbit splittings at the band edges", "method": {"name": "r²SCAN with spin–orbit coupling", "program": "dft", "known_error": "In our tests on 11 semiconductors with no atom heavier than tellurium, r²SCAN's split-off energies were typically 5% under the measured ones (in Carrier and Wei, arXiv:cond-mat/0403409), while its gaps are usually too narrow, and its spin splittings have had only one test against measurement (Sakano et al., arXiv:1205.3005)."}, "notes": ["The bands, and so the gap, were made self-consistent with spin–orbit coupling, with no atom moved.", "The crystal has an inversion, which with time reversal keeps every level twofold, so no band's spins are split.", "Coordinates of k are in the reciprocal axes of the conventional cell.", "The remaining notes are on the crystal's structure and ground state.", "The gap in r²SCAN is typically 20 to 30% too narrow, by our tests."], "values": {"r²SCAN_gap_without_the_coupling_eV": 5.78, "r²SCAN_gap_with_the_coupling_eV": 5.77, "valence_top_at": "near k = (0, 0.17, 0.5)", "conduction_bottom_at": "Γ", "valence_spin_splitting_meV": 0, "valence_spin_splitting_coefficient_α_eV_Å": 0, "conduction_spin_splitting_meV": 0, "conduction_spin_splitting_coefficient_α_eV_Å": 0}, "structure": {"cell": {"a": 5.328, "b": 22.305, "c": 7.438, "beta": 110.21}, "sites": [["Zn", "4e", 0.006, 0.114, 0.3694], ["P", "4e", 0.3058, 0.072, 0.8105], ["P", "4e", 0.321, 0.6784, 0.5544], ["P", "4e", 0.3884, 0.6953, 0.9685], ["P", "4e", 0.3996, 0.0356, 0.2062], ["O", "4e", 0.0703, 0.0756, 0.6371], ["O", "4e", 0.0845, 0.6551, 0.4036], ["O", "4e", 0.1763, 0.6839, 0.0494], ["O", "4e", 0.214, 0.0448, 0.3108], ["O", "4e", 0.229, 0.0455, 0.9789], ["O", "4e", 0.2506, 0.6939, 0.736], ["O", "4e", 0.3416, 0.5663, 0.2509], ["O", "4e", 0.3601, 0.1615, 0.4777], ["O", "4e", 0.4272, 0.1359, 0.881], ["O", "4e", 0.4462, 0.5367, 0.7027], ["O", "4e", 0.4621, 0.7339, 0.5013]], "relaxed_in": "r²SCAN", "starting_structure": "a measured one from the Crystallography Open Database"}, "ground_state": {"method": "r²SCAN", "program": "dft", "energy_above_hull_meV_per_atom": 0, "magnetic_order": "none"}, "notes_on_the_results": {"notes": ["Without the coupling, neither edge is a threefold level that lies clear of the other bands, so no split-off energy is given."]}, "run_times": {"this_property": ["r²SCAN+SOC single point with band energies (64 atoms, 15 k-points, with a search for the band edges over many further k-points): 78 s on 16 vCPUs (AMD EPYC)."]}}